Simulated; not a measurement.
{"formula": "Ca4RhO6", "space_group": "R-3c", "property": "orbital make-up of the electronic states", "method": {"name": "r²SCAN, with Löwdin's projections of the states", "program": "our DFT code", "known_error": "In our tests on 61 crystals, our DFT code and VASP agreed within 0.05 eV on a centre and 1 point on a share nine times in ten, but another choice of orbitals often changes a share by 10 to 60% of itself, and typically moves a centre by 0.1 eV, or by 0.3 for an early metal's d and 0.7 for a metal's p."}, "notes": ["Our DFT code projects the states on free atoms' orbitals, made orthogonal by Löwdin's method, and our own script averages over energy, so counts and shares are approximate.", "A shell's centre is the mean energy of the middle 80% of its filled states, over all its element's atoms, and its marks are the means around their 10% and 90% points. Its count includes its share of the bonds, so a formally empty shell has one too.", "What a shell has below the lowest energy that is counted, as in the 2s bands of N, O and F, is left out, so its count can be short.", "Energies are from the Fermi level, and states are counted down to −12 eV. A shell may have gaps between its marks, so its centre is a mean and needn't be a level. Weight in a distant band can pull a mark far out, and the centre too.", "Densities of states are of both spins, and are converged to about 5%, except beside narrow peaks and in dips. Those at the Fermi level are averaged over about 0.1 eV, so beside a steep edge they take in its tail.", "The rest of the states lies in shells that aren't named, such as most elements' outer s, or in no orbital, as between the atoms. Most metals' empty p shells aren't projected on, so their neighbours' counts and shares take in part of that weight.", "The empty d shell of Ca is projected on for the shares, and not for the counts.", "The d shell of Ca is wide enough to take in part of the neighbours' states, so its weight at the Fermi level can be too high.", "The remaining notes are on the crystal's structure and ground state.", "Without a U, r²SCAN can turn an insulating oxide or halide with moments into a metal.", "r²SCAN can give a metal moments that are too large, or that the real one lacks, and can choose the wrong order."], "caution": "The crystal's structure or ground state is in some doubt; see the notes after the results.", "values": {"filled_shells": {"Rh 4d": {"electrons_per_atom": 7.0, "centre_eV": -3.62, "lower_mark_eV": -5.6, "upper_mark_eV": -0.4}, "O 2p": {"electrons_per_atom": 5.2, "centre_eV": -2.96, "lower_mark_eV": -5.1, "upper_mark_eV": -1.3}}, "states_at_the_fermi_level_per_eV_per_atom": 0.11, "mean_states_per_eV_per_atom_in_ranges_from_the_fermi_level": {"−1.5 to 0 eV": 0.34, "−0.3 to 0 eV": 0.22, "0 to 0.3 eV": 0.28, "0 to 1.5 eV": 0.061}, "shares_at_the_fermi_level_percent": {"Rh 4d": 54, "O 2p": 40, "Ca 3d": 4, "the rest": 2}, "states_at_the_fermi_level_per_eV_per_atom_of_its_element": {"Ca 3d": 0.012, "Rh 4d": 0.65, "O 2p": 0.081}}, "structure": {"cell": {"a": 9.282, "c": 11.134}, "sites": [["Ca", "6a", 0, 0, 0.25], ["Ca", "18e", 0.364, 0, 0.25], ["Rh", "6b", 0, 0, 0], ["O", "36f", 0.0315, 0.1911, 0.3961]], "relaxed_in": "r²SCAN", "starting_structure": "a calculated one from the Alexandria database"}, "ground_state": {"method": "r²SCAN", "program": "our DFT code", "energy_above_hull_meV_per_atom": 15, "magnetic_order": "ferromagnetic", "kind_of_order_is_decided_in_this_method": false}, "notes_on_the_results": {"notes": ["Within 1.5 eV of the Fermi level the density of states, per eV and atom and averaged over about 0.1 eV, is highest (0.67) at −0.45 eV. It stays above half of that from −0.72 to −0.23 eV. Within 1.5 eV of the Fermi level it is lowest (0.000) at +1.40 eV.", "The remaining notes are on the crystal's structure and ground state.", "The magnetic order is undecided, since the lowest states are too close to rank with confidence.", "A distortion to a lower symmetry strains the crystal by up to 0.9% and shifts atoms by up to 0.03 Å, which is averaged out in the structure that is given.", "The ground state leaves out spin–orbit coupling, which is strong on Rh, and can change or remove the moments, and with them the order and any gap."]}, "run_times": {"this_property": ["Our DFT code, r²SCAN single point with density of states, 2 runs (44 atoms, 96 k-points, 490-point k-mesh for the density of states, spin-polarised): 6.2 to 7.2 min each on 16 vCPUs (AMD EPYC).", "Of these, the runs added for the analysis of the shells (methods run: r²SCAN) used 1.9 vCPU-hours.", "Of these, the runs added for the analysis of the Fermi level (methods run: r²SCAN) used 99 vCPU-minutes.", "A calculation may also rest on runs that weren't added for it."]}}